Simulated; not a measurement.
{"formula": "TiVFe", "space_group": "Cmcm", "property": "altermagnetism and spin splitting", "method": {"name": "r²SCAN", "program": "dft", "known_error": "Its classing of a given order agreed with a second analysis for all 137 antiferromagnets in our tests, so it is as sure as the calculated order and structure."}, "notes": ["In the calculated order, spins are opposed in all of the Fe–V pairs at 2.55 Å and in all of the V–V pairs at 2.67 Å. The real crystal's pattern can be another.", "The remaining notes are on the crystal's structure and ground state.", "r²SCAN puts the magnetic metals Cr, Fe and Co too low in energy beside many of their compounds, so one that has been made can seem unstable, most of all where that element is among its competing phases.", "r²SCAN can give a metal moments that are too large, or that the real one lacks, and can choose the wrong order."], "values": {"is_altermagnet": false, "largest_spin_moment_within_a_sphere_μB": 1.59}, "structure": {"cell": {"a": 4.191, "b": 9.153, "c": 4.18}, "sites": [["Ti", "4c", 0, 0.094, 0.25], ["V", "4c", 0, 0.4094, 0.25], ["Fe", "4c", 0, 0.7505, 0.25]], "relaxed_in": "r²SCAN", "starting_structure": "a calculated one from the Alexandria database"}, "ground_state": {"method": "r²SCAN", "program": "dft", "energy_above_hull_meV_per_atom": 74, "magnetic_order": "antiferromagnetic"}, "notes_on_the_results": {"notes": ["It isn't an altermagnet, since a translation takes one spin's atoms to the other's, which makes the two spins' bands the same at every k-point. None of the orders that were searched is one.", "The remaining notes are on the crystal's structure and ground state.", "Another structure of this formula, one built by analogy with a form of ZrVFe, in space group Amm2, lies 35 meV per atom below the crystal."]}}